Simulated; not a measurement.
{"formula": "C16H11AgF2N3O2P", "space_group": "P-1", "property": "effective masses", "method": {"name": "r²SCAN+rVV10 without spin–orbit coupling or phonons, as the bare bands' conductivity masses, averaged over each edge's carriers at 300 K", "program": "The DFT code and BoltzTraP2 26.3.1"}, "notes": ["A carrier's mass is the harmonic mean over directions.", "The distance to the next band is the least at one k-point, among the states within 0.1 eV of the edge.", "A density-of-states mass gives the effective density of states at 300 K, and can lie under the conductivity mass where a band isn't parabolic.", "Values are capped at 50 mₑ. A heavier mass is only rough, and the interpolation's noise can make it far too light.", "Coordinates of k are in the reciprocal axes of the conventional cell.", "The remaining notes are on the crystal's structure and ground state.", "r²SCAN+rVV10 puts Cu's and Ag's filled d levels too high, so such a compound's gap is typically 0.6 to 1.1 eV too narrow, and can close."], "caution": "Some of these results are doubtful; see the notes after them.", "structure": {"cell": {"a": 6.984, "b": 8.06, "c": 15.071, "alpha": 101.1, "beta": 88.68, "gamma": 107.06}, "sites": [["Ag", "2i", 0.1359, 0.4323, 0.0512], ["C", "2i", 0.0062, 0.5873, 0.2383], ["C", "2i", 0.0459, 0.7142, 0.7824], ["C", "2i", 0.0737, 0.407, 0.6768], ["C", "2i", 0.1265, 0.7209, 0.6981], ["C", "2i", 0.1427, 0.5641, 0.6433], ["C", "2i", 0.2236, 0.5654, 0.557], ["C", "2i", 0.2587, 0.0431, 0.4921], ["C", "2i", 0.2926, 0.5705, 0.4822], ["C", "2i", 0.279, 0.056, 0.3979], ["C", "2i", 0.3087, 0.2671, 0.8756], ["C", "2i", 0.366, 0.5761, 0.3994], ["C", "2i", 0.4009, 0.572, 0.9014], ["C", "2i", 0.3982, 0.2579, 0.7928], ["C", "2i", 0.4309, 0.5836, 0.3241], ["C", "2i", 0.494, 0.5759, 0.8197], ["C", "2i", 0.4891, 0.4154, 0.7622], ["P", "2i", 0.2551, 0.9471, 0.1023], ["O", "2i", 0.1845, 0.765, 0.0486], ["O", "2i", 0.1997, 0.9962, 0.1966], ["N", "2i", 0.0192, 0.4365, 0.1856], ["N", "2i", 0.2411, 0.0326, 0.5673], ["N", "2i", 0.3063, 0.4205, 0.9287], ["H", "2i", 0.0285, 0.8326, 0.8255], ["H", "2i", 0.0618, 0.7072, 0.2112], ["H", "2i", 0.0846, 0.2831, 0.6372], ["H", "2i", 0.1736, 0.8442, 0.6739], ["H", "2i", 0.1334, 0.039, 0.3668], ["H", "2i", 0.2349, 0.1481, 0.9008], ["H", "2i", 0.379, 0.1853, 0.3915], ["H", "2i", 0.3409, -0.0463, 0.3617], ["H", "2i", 0.3956, 0.6924, 0.9465], ["H", "2i", 0.3932, 0.1311, 0.7513], ["H", "2i", 0.4334, 0.2994, 0.2007], ["F", "2i", 0.2051, 0.0755, 0.0454], ["F", "2i", 0.4902, 1.0159, 0.0972]], "relaxed_in": "r²SCAN+rVV10", "starting_structure": "a measured one from the Crystallography Open Database"}, "values": {"electron_mass_mₑ": 2.4, "electron_masses_by_direction_mₑ": {"at 2° from [10−1]": 0.85, "at 22° from a": 18, "normal to the ac plane": "over 50"}, "electron_density_of_states_mass_mₑ": 6.8, "effective_density_of_conduction_states_at_300_K_per_cm3": 4.4e+20, "conduction_bottom_at": "zone-boundary point k = (0.5, 0, −0.5)", "distance_to_the_next_conduction_band_eV": 0.06, "hole_mass_mₑ": 12, "hole_masses_by_direction_mₑ": {"at 9° from b": 6.4, "at 12° from the normal to the ab plane": 17, "at 9° from the normal to the bc plane": 24}, "hole_density_of_states_mass_mₑ": 7.1, "effective_density_of_valence_states_at_300_K_per_cm3": 4.7e+20, "valence_top_at": "zone-boundary point k = (0.5, −0.5, 0.5)", "distance_to_the_next_valence_band_eV": 0.28}, "ground_state": {"method": "r²SCAN+rVV10", "program": "dft", "energy_above_hull_meV_per_atom": 346, "magnetic_order": "none"}, "notes_on_the_results": {"notes": ["The conduction band comes within 0.02 eV of its bottom at the zone-boundary point k = (0.5, −0.5, 0.5) too.", "Electrons, whose edge lies at the zone-boundary point k = (0.5, 0, −0.5): 0.85 mₑ at 2° from [10−1], 18.1 at 22° from a and 800 normal to the ac plane, with a harmonic mean of 2.42. Their band comes within 0.02 eV of that edge at the zone-boundary point k = (0.5, −0.5, 0.5), where the gap counts as direct. Their density-of-states mass, with all bands and valleys, is 6.77 mₑ. At the edge's own wavevector, the next band lies 0.17 eV higher. Among the states within 0.1 eV of the edge, that vertical distance falls to about 0.06 eV.", "The gap of these bands, 1.56 eV, is well under HSE06's with spin–orbit coupling, 2.61, so their edges may be other states than the real ones, or have other shapes.", "The remaining notes are on the crystal's structure and ground state.", "Its volume ends 6% smaller and its cell's a ends 7% shorter than in the measured structure from which it began. The calculation leaves out thermal and zero-point expansion."], "on_the_method": {"known_error": "We have no test on bands as narrow as its holes', whose masses depend strongly on the functional, and whose real carriers often hop as small polarons."}}, "run_times": {"this_property": ["r²SCAN+rVV10 single point with band energies, 6 runs (72 atoms, 18 k-points): from 12 s (bands at 1 k-point) to 1.9 min (bands at 320 k-points) on 16 vCPUs (AMD EPYC), summing to 7.2 min.", "BoltzTraP2, band interpolation and Boltzmann transport (72 atoms, 4 bands, 558 irreducible k-points): 4 s on 4 vCPUs (Intel Xeon).", "Together these used 1.9 vCPU-hours."]}}